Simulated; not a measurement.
{"formula": "SrAl2Si2", "space_group": "P-3m1", "property": "Seebeck coefficient against doping and temperature", "of": {"carriers": "holes"}, "method": {"name": "Boltzmann equation at a constant relaxation time, on r²SCAN's bands with spin–orbit coupling", "program": "The DFT code and BoltzTraP2 26.3.1", "known_error": "In our tests on six undoped semimetals at 300 K, it had the wrong sign in four, and missed the measured coefficients by 9 to 177 μV/K. In later tests with the DFT code on ScAs and WSi₂, whose bands overlap by over 1 eV, it had the right signs, and missed their small coefficients by up to 7 μV/K. Our only test on a doped crystal whose bands overlap by over 0.1 eV in r²SCAN was Cu₃SbSe₄, which is really a semiconductor, and there it missed measured coefficients by up to 340 μV/K."}, "notes": ["BoltzTraP2 interpolated the bands from 660 k-points that symmetry leaves distinct, and misses further points near the edges by about 4 meV.", "Each mass is that of one parabolic band with as many holes and the same conductivity or Seebeck coefficient. Those are of the holes alone, and count the undoped crystal's own among them.", "The values without an axis are for grains of all orientations side by side.", "While one sign of carrier conducts, the coefficient depends on how the relaxation time changes with energy, and not on its length. The second set of values has scattering in proportion to the density of states, which in doped crystals missed measurements by more, nearly always falling short, and sometimes had the wrong sign. Among undoped semimetals it had the measured sign in CoSi, NbP, NbAs, TaAs and ScAs, but on r²SCAN's bands not in Fe₂VAl.", "Doping only moves the Fermi level in the static crystal's bands, which is crude at 10²¹ per cm³. Phonon drag and polarons are left out, and whether the crystal can be so doped or so heated isn't calculated."], "caution": "Some of these results are doubtful; see the notes after them.", "values": {"net_doping_per_cm3": [1e+18, 1e+19, 1e+20, 1e+21], "seebeck_coefficient_microvolt_per_K": {"300 K": [-34, -34, -25, 36], "600 K": [-51, -50, -35, 62], "900 K": [-57, -56, -41, 71]}, "seebeck_coefficient_with_scattering_by_density_of_states_microvolt_per_K": {"300 K": [-26, -25, -14, 12], "600 K": [-43, -43, -33, 15], "900 K": [-57, -56, -49, 11]}, "seebeck_coefficient_by_axis_microvolt_per_K": {"a": {"300 K": [-41, -41, -34, 36], "600 K": [-64, -63, -51, 61], "900 K": [-74, -73, -60, 67]}, "c": {"300 K": [12, 13, 23, 35], "600 K": [31, 33, 50, 63], "900 K": [42, 44, 61, 83]}}, "conductivity_over_relaxation_time_1e18_per_ohm_m_s": {"300 K": [27, 27, 24, 48], "600 K": [32, 31, 29, 48], "900 K": [39, 39, 37, 49]}, "conductivity_over_relaxation_time_by_axis_1e18_per_ohm_m_s": {"a": {"300 K": [35, 35, 30, 50], "600 K": [41, 41, 37, 51], "900 K": [50, 50, 46, 53]}, "c": {"300 K": [10, 10, 11, 44], "600 K": [13, 13, 14, 42], "900 K": [16, 16, 17, 40]}}, "undoped_seebeck_coefficient_microvolt_per_K": {"300 K": -34, "600 K": -51, "900 K": -58}, "undoped_seebeck_coefficient_with_scattering_by_density_of_states_microvolt_per_K": {"300 K": -26, "600 K": -44, "900 K": -57}, "undoped_seebeck_coefficient_by_axis_microvolt_per_K": {"a": {"300 K": -41, "600 K": -64, "900 K": -74}, "c": {"300 K": 12, "600 K": 31, "900 K": 42}}, "undoped_conductivity_over_relaxation_time_1e18_per_ohm_m_s": {"300 K": 27, "600 K": 32, "900 K": 39}, "undoped_conductivity_over_relaxation_time_by_axis_1e18_per_ohm_m_s": {"a": {"300 K": 35, "600 K": 41, "900 K": 50}, "c": {"300 K": 10, "600 K": 13, "900 K": 16}}, "undoped_carriers_of_each_sign_per_cm3": {"300 K": 1.5e+20, "600 K": 1.8e+20, "900 K": 2.4e+20}, "fermi_level_below_the_valence_band_top_eV": {"300 K": [0.18, 0.18, 0.2, 0.44], "600 K": [0.18, 0.18, 0.21, 0.42], "900 K": [0.18, 0.18, 0.2, 0.41]}, "conductivity_mass_in_electron_masses": {"300 K": [0.4, 0.4, 0.42, 0.59], "600 K": [0.45, 0.45, 0.46, 0.6], "900 K": [0.5, 0.5, 0.51, 0.62]}, "seebeck_mass_in_electron_masses": {"300 K": [0.6, 0.6, 0.61, 1.2], "600 K": [0.67, 0.67, 0.7, 1.1], "900 K": [0.79, 0.8, 0.82, 1.1]}, "highest_power_factor_over_relaxation_time_1e10_W_per_m_K2_s": {"300 K": 6.3, "600 K": 18, "900 K": 25}, "doping_at_that_power_factor_per_cm3": {"300 K": 9e+20, "600 K": 1e+21, "900 K": 1e+21}, "seebeck_coefficient_at_that_power_factor_microvolt_per_K": {"300 K": 38, "600 K": 62, "900 K": 71}, "overlap_of_these_bands_eV": 0.28}, "structure": {"cell": {"a": 4.191, "c": 7.443}, "sites": [["Sr", "1a", 0, 0, 0], ["Al", "2d", "1/3", "2/3", 0.3755], ["Si", "2d", "1/3", "2/3", 0.7226]], "relaxed_in": "r²SCAN", "starting_structure": "a calculated one from the Materials Project"}, "ground_state": {"method": "r²SCAN", "program": "dft", "energy_above_hull_meV_per_atom": 0, "magnetic_order": "none"}, "notes_on_the_results": {"notes": ["The undoped crystal's own electrons and holes change the coefficient by 10 μV/K or more up to 10²⁰ per cm³ at 300 K, up to 10²⁰ at 600 K and up to 10²¹ at 900 K, and the second set's often at heavier doping and lower temperature too. Those values, of which some even have their sign reversed, hang on the overlap, and on giving electrons and holes the same relaxation time. r²SCAN can close a real gap. HSE06 gives these bands no gap.", "The bands have an overlap of 0.28 eV, against an overlap of 0.26 eV without spin–orbit coupling. A narrow gap or an overlap can change much with the method, and these results with it.", "Within 0.3 eV of their top, the valence bands have maxima at Γ (one valley) and at Γ (one valley, 0.03 eV lower).", "If the real crystal has a gap, even HSE06 may leave it too narrow or closed, since the structure was relaxed without one, which can move the bonds that set it.", "The undoped values hang on the overlap, and the coefficient above all on the assumption that electrons and holes have the same relaxation time.", "The highest power factor is sought among the dopings of 10¹⁷ to 10²¹ per cm³ that give the coefficient the carriers' own sign, and leave the Fermi level within 0.5 eV of the overlap. At 600 and 900 K it is still rising at one of those limits. At 300, 600 and 900 K its coefficient is under 100 μV/K in size, so the carriers' own conduction of heat would leave a poor thermoelectric.", "The remaining notes are on the crystal's structure and ground state.", "Learned potentials relaxed some other structures of this formula and put them higher, and DFT didn't calculate them, so one may still be lower."]}, "run_times": {"this_property": ["r²SCAN+SOC single point with band energies, 4 runs (5 atoms, 576 k-points): from 7 s (bands at 44 k-points) to 18 s (bands at 254 k-points) on 16 vCPUs (AMD EPYC), summing to 54 s.", "BoltzTraP2, band interpolation and Boltzmann transport (5 atoms, 6 bands, 660 irreducible k-points): 53 s on 4 vCPUs (AMD EPYC).", "BoltzTraP2, band interpolation and search for valleys (5 atoms, 6 bands, 660 irreducible k-points): 48 s on 4 vCPUs (AMD EPYC).", "Together these used 21 vCPU-minutes."]}}